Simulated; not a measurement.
{"formula": "Lu2CdSe4", "space_group": "Fd-3m", "property": "dielectric response", "method": {"name": "r²SCAN perturbation theory for the field, and r²SCAN+rVV10 finite displacements for the vibrations, at 0 K", "program": "dft", "known_error": "In our tests against measurements, in r²SCAN, electronic permittivities of main-group and closed-shell compounds were typically 4% too high (65 crystals), and static ones under 20 were 4% off (85, mostly measured at room temperature)."}, "notes": ["In our tests on crystals that have gaps under 1.5 eV and no Pb or Bi, the electronic permittivity was up to 40% off.", "The indices and the reflectance, at normal incidence, hold well below the gap and above the vibrations, and the polarisability is by Clausius and Mossotti's relation.", "Tensors have x along a and y in the plane of a and b, and a Born tensor is that of the atom at its site's listed position, with a row for each direction of the field.", "The listed frequencies are harmonic, at Γ and transverse, with each degenerate set given once. Stability away from Γ wasn't calculated."], "caution": "Some of these results are doubtful; see the notes after them.", "values": {"static_permittivity": 13.2, "electronic_permittivity": 6.52, "ionic_permittivity": 6.69, "refractive_index": 2.55, "principal_refractive_indices": [2.553, 2.553, 2.553], "birefringence": 0.0, "reflectance_below_the_gap": 0.191, "electronic_polarisability_Å3_per_formula_unit": 29.4, "static_permittivity_tensor": [[13.2, 0, 0], [0, 13.2, 0], [0, 0, 13.2]], "electronic_permittivity_tensor": [[6.52, 0, 0], [0, 6.52, 0], [0, 0, 6.52]], "born_charges_e": [{"site": "Lu", "mean": 3.62, "tensor": [[3.62, 0.45, 0.45], [0.45, 3.62, 0.45], [0.45, 0.45, 3.62]]}, {"site": "Cd", "mean": 2.66}, {"site": "Se", "mean": -2.48, "tensor": [[-2.48, -0.23, -0.23], [-0.23, -2.48, -0.23], [-0.23, -0.23, -2.48]]}], "infrared_active_frequencies_cm-1": [55, 136, 142, 193], "permittivity_that_each_adds": [0.56, 4.85, 0.09, 1.19], "other_optical_frequencies_cm-1": [43, 69, 85, 126, 130, 140, 142, 156, 159, 195, 214, 215], "highest_polar_longitudinal_frequency_cm-1": 223}, "structure": {"origin_choice": 2, "cell": {"a": 11.498}, "sites": [["Lu", "16c", 0, 0, 0], ["Cd", "8b", 0.375, 0.375, 0.375], ["Se", "32e", 0.2426, 0.2426, 0.2426]], "relaxed_in": "r²SCAN+rVV10", "starting_structure": "a calculated one from the Materials Project"}, "ground_state": {"method": "r²SCAN+rVV10", "program": "dft", "energy_above_hull_meV_per_atom": 0, "magnetic_order": "none"}, "notes_on_the_results": {"notes": ["The least direct gap is only 1.05 eV in r²SCAN+rVV10, whose gaps are usually too narrow, so the electronic permittivity and the figures that grow with it may be too large. In our tests r²SCAN's ε∞ was 7% above measurement in GaAs, but 29% in Cu₂O, whose band edge has d states.", "Of the 6.69 that the ions add to the mean permittivity, 4.85 comes from the vibration at 136 cm⁻¹ (kinetic energy 48% Lu and 46% Se), 1.19 from that at 193 cm⁻¹ (73% Se and 20% Lu) and 0.56 from that at 55 cm⁻¹ (36% Cd, 36% Lu and 28% Se). The polar vibrations' mean frequency, weighted by what each adds and taken over inverse squares, is 118 cm⁻¹.", "The lowest optical vibration's kinetic energy is 69% Lu and 31% Se, and the highest one's 100% Se.", "The structure's symmetry forbids piezoelectricity.", "The remaining notes are on the crystal's structure and ground state.", "At its size, the gap in r²SCAN+rVV10 is typically 20 to 40% too narrow, by our tests, and can be under half the real one."]}, "run_times": {"this_property": ["r²SCAN+rVV10 finite-difference Γ-point phonons with their ground state (14 atoms, 4×4×4 k-mesh): 37 s on 16 vCPUs (AMD EPYC).", "r²SCAN DFPT permittivity and Born charges with their ground state (14 atoms, 4×4×4 k-mesh, 6×6×6 k-mesh for the density and further k-points of its own for the field's response): 53 s on 16 vCPUs (AMD EPYC).", "Together these used 24 vCPU-minutes."]}}